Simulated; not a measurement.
{"material": "amorphous SiO₂/largely crystalline HfO₂ with an oxide layer of 50% La and 50% Ta", "family": "dipole layers between amorphous silica and largely crystalline hafnia", "design": {"dopant": "La", "codopant": "Ta", "share": 50}, "added_cations_1e14_per_cm2": {"La": 3.63, "Ta": 3.63}, "method": "Learned potentials made this structure. NEP89 quenched the two films, and PET-MAD relaxed them, and then, with every mass set to 25 u, melted the middle of the stack at 5000 K, held it at 3200 K for 4.5 ps, cooled it to 1400 K in 9 ps and then to 100 K, and relaxed it. r²SCAN at 500 eV (PAW, Γ point, dipole correction) then relaxed it for up to 12 steps, towards 0.12 eV/Å. Atoms tagged 0 stayed where the potentials put them, and those tagged 2 moved as one body. The undoped stacks' and crystalline oxides' values were calculated beforehand in the DFT code, with the same PAW files. A threshold shift is the vacuum step of a blank, which is the same stack with a layer of HfO₂, less this stack's.", "check_against_measurements": "This method missed its check: for six elements, differences between mean shifts were 0.32 V off, where 0.25 was allowed and predicting no change gives 0.44. That supports a large change's direction, and not its size. The other quantities are unchecked.", "limits": "There is no silicon channel, gate metal or fixed charge, and the layer was put at the interface by hand. The potentials have no explicit long-range electrostatics. PET-MAD's energies favour large dipoles more than r²SCAN's do, so it probably exaggerates differences between layers. The slab's free faces can set its gap. The melt's height is fixed by an assumed volume for each oxide, which the added thickness mostly repeats.", "note": "This is one small glass. Its step scatters from glass to glass by 0.6 to 1.2 V, depending on the layer, so only the mean of many is a prediction. A state's shares are as the DFT code divides it among the atoms, and another division would give other shares.", "zero_of_the_shifts": "The blank only adds HfO₂ to HfO₂, which should shift nothing, yet its vacuum step lies 0.26 ± 0.05 V from that of the stack with no layer, for an unknown cause. So the zero of these shifts is unsure by about that much, and those from the blank were mostly more negative than the measured ones.", "threshold_shift_of_all_cells_V": {"mean": -0.384, "standard_error": 0.066, "cells": 128, "mean_from_the_stack_with_no_layer": -0.119}, "r2SCAN": {"vacuum_step_hafnia_less_silica_eV": -1.377, "slab_gap_eV": 3.928, "highest_filled_state_shares": {"O": 0.95, "Si": 0.0, "Hf": 0.05, "La": 0.0, "Ta": 0.0}, "lowest_empty_state_shares": {"O": 0.47, "Si": 0.0, "Hf": 0.21, "La": 0.09, "Ta": 0.24}, "threshold_shift_V": 0.401, "largest_force_left_eV_per_angstrom": 0.096, "dopants": {"La": {"effective_coordination_number": 5.82, "oxygen_bond_angstrom": 2.446, "share_of_its_oxygens_on_Si": 0.23, "share_of_its_oxygens_on_Hf": 0.5}, "Ta": {"effective_coordination_number": 4.2, "oxygen_bond_angstrom": 1.876, "share_of_its_oxygens_on_Si": 0.06, "share_of_its_oxygens_on_Hf": 0.59}}, "Si_O_Si_bridges": 47, "oxygens_on_one_Si": 3, "O_O_bonds": 0}, "structure_from_the_learned_potentials": {"cell_angstrom": [10.5, 10.5, 30.0], "elements": "O O O O O O Si O Si Si Si O O O O O Si Si Si O O O O O O Si Si Si O O O Si O O O O Si O O O O Si O O O O Si Si O O Si Si O O Si O O O O O Si Si Si Si O O O Si O O O Si O O Hf O O Hf O Hf O O O Hf O Hf O O O O Hf O Hf Hf Hf Hf O O O O O O Hf O O O Hf O Hf O O O O Hf O O Hf Hf O O O Hf O O Hf O Hf O O O Hf Hf O O O Hf Hf O O O O Hf O O O O O La O Ta O O O La O La La O O O O Ta O O O O Ta Ta", "tags": "101110011011010001010010011000100001011110010000100011110011111001010101211122122221221112212111211211222111121122221212211221122111221221112221111111111111111111111111", "positions_angstrom": [[7.66, 2.624, 9.905], [5.072, 6.774, 6.639], [5.924, 5.662, 9.837], [7.923, 4.424, 11.806], [0.815, 8.238, 12.127], [7.881, 7.636, 6.302], [1.552, 8.604, 6.644], [5.911, 8.05, 11.036], [4.309, 5.422, 9.868], [4.148, 9.952, 6.477], [8.291, 0.237, 11.975], [2.059, 5.967, 12.597], [2.979, 3.093, 6.546], [3.716, 6.738, 10.593], [3.766, 5.393, 8.369], [9.77, 1.144, 8.734], [4.413, 2.364, 6.778], [4.371, 7.869, 11.537], [8.202, 1.289, 9.138], [4.195, 4.636, 13.21], [1.189, 4.68, 8.128], [5.832, 3.13, 6.47], [1.873, 0.246, 12.253], [2.469, 7.542, 7.509], [9.342, 5.638, 5.581], [0.898, 6.674, 11.75], [3.548, 0.304, 11.965], [9.357, 4.074, 6.027], [6.7, 7.83, 8.493], [0.802, 9.751, 7.508], [1.05, 6.535, 10.127], [0.252, 5.694, 8.989], [4.373, 0.968, 5.929], [9.897, 6.681, 7.989], [2.63, 5.498, 6.046], [8.142, 6.802, 10.547], [3.447, 0.871, 8.931], [8.108, 1.821, 12.296], [0.646, 9.827, 10.059], [3.86, 4.101, 10.654], [10.011, 5.945, 12.182], [7.42, 2.819, 6.75], [1.883, 1.278, 8.748], [5.795, 2.935, 11.905], [0.444, 3.66, 5.94], [4.423, 2.023, 8.366], [1.805, 4.212, 6.671], [0.62, 0.262, 8.747], [7.613, 9.841, 13.121], [3.784, 10.035, 8.069], [9.432, 7.019, 6.448], [6.34, 7.835, 6.916], [3.484, 9.163, 11.442], [9.696, 4.802, 9.853], [6.679, 7.11, 9.947], [2.938, 6.314, 15.049], [8.34, 2.939, 5.341], [7.462, 1.465, 7.683], [4.375, 7.282, 13.092], [3.895, 0.834, 10.463], [4.27, 3.436, 12.094], [8.902, 5.475, 11.098], [3.385, 6.006, 13.539], [3.541, 6.37, 7.094], [8.438, 3.956, 7.426], [7.998, 0.116, 10.327], [2.795, 9.296, 5.772], [7.33, 2.962, 11.46], [5.598, 9.187, 6.352], [9.909, 10.456, 12.309], [0.24, 7.899, 5.905], [0.736, 9.753, 11.648], [7.771, 3.218, 22.64], [3.311, 9.989, 18.688], [2.749, 6.639, 20.522], [6.425, 8.353, 20.323], [7.77, 10.219, 22.641], [3.932, 1.464, 23.138], [0.419, 8.044, 17.608], [1.267, 6.714, 24.233], [7.815, 1.466, 24.598], [10.299, 6.716, 22.839], [10.298, 3.215, 22.841], [9.88, 1.46, 19.219], [2.562, 4.964, 24.609], [1.267, 3.214, 24.233], [3.282, 3.957, 18.743], [1.353, 5.278, 20.298], [6.385, 1.503, 20.943], [7.814, 4.966, 24.596], [6.522, 3.213, 24.227], [3.785, 4.94, 21.098], [9.184, 4.965, 23.125], [7.289, 3.18, 20.432], [5.143, 4.706, 18.42], [7.32, 10.325, 20.54], [0.121, 1.464, 24.653], [1.34, 8.177, 20.379], [8.726, 10.13, 19.08], [5.375, 1.463, 24.659], [0.756, 2.839, 19.606], [3.809, 8.591, 20.933], [1.268, 10.213, 24.233], [0.12, 4.965, 24.655], [2.521, 6.717, 22.651], [8.596, 7.102, 18.722], [2.471, 3.407, 20.475], [0.757, 10.479, 19.499], [6.134, 1.234, 17.266], [10.297, 10.214, 22.842], [9.487, 1.868, 14.592], [3.188, 1.489, 20.893], [5.045, 10.214, 22.846], [6.521, 6.713, 24.226], [2.562, 1.467, 24.61], [5.374, 8.463, 24.658], [4.878, 8.687, 19.008], [9.185, 1.464, 23.126], [8.914, 1.424, 20.991], [2.52, 3.218, 22.65], [7.772, 6.718, 22.64], [7.641, 6.675, 20.618], [1.61, 5.579, 17.213], [2.562, 8.466, 24.607], [3.934, 8.464, 23.136], [0.481, 7.905, 14.934], [10.184, 8.69, 19.345], [5.374, 4.964, 24.658], [7.814, 8.465, 24.595], [2.258, 2.183, 17.159], [2.448, 10.138, 20.518], [2.676, 0.264, 16.733], [0.12, 8.463, 24.655], [5.045, 3.214, 22.846], [8.87, 5.037, 20.931], [6.522, 10.213, 24.228], [9.185, 8.464, 23.125], [4.419, 4.324, 16.529], [7.125, 2.735, 16.329], [9.004, 8.312, 21.015], [5.046, 6.713, 22.844], [3.932, 4.964, 23.137], [2.52, 10.22, 22.651], [6.426, 5.123, 20.074], [4.145, 6.736, 18.981], [4.551, 0.649, 16.222], [2.028, 3.727, 14.919], [5.787, 9.454, 14.605], [6.036, 10.439, 18.849], [8.965, 2.592, 16.211], [3.312, 2.2, 12.486], [5.929, 2.899, 18.742], [2.911, 8.722, 16.374], [1.176, 2.078, 13.737], [8.063, 7.79, 15.567], [10.185, 4.918, 18.764], [9.508, 9.818, 15.15], [5.846, 8.212, 17.256], [8.597, 3.045, 18.887], [7.271, 0.057, 16.093], [6.729, 5.538, 17.231], [1.657, 7.358, 16.185], [1.33, 0.319, 15.266], [9.842, 4.154, 16.557], [4.573, 0.094, 13.195], [9.75, 1.181, 17.19], [2.613, 3.988, 16.647], [7.399, 7.216, 17.155]]}, "structure_after_r2SCAN": {"cell_angstrom": [10.5, 10.5, 30.0], "elements": "O O O O O O Si O Si Si Si O O O O O Si Si Si O O O O O O Si Si Si O O O Si O O O O Si O O O O Si O O O O Si Si O O Si Si O O Si O O O O O Si Si Si Si O O O Si O O O Si O O Hf O O Hf O Hf O O O Hf O Hf O O O O Hf O Hf Hf Hf Hf O O O O O O Hf O O O Hf O Hf O O O O Hf O O Hf Hf O O O Hf O O Hf O Hf O O O Hf Hf O O O Hf Hf O O O O Hf O O O O O La O Ta O O O La O La La O O O O Ta O O O O Ta Ta", "tags": "101110011011010001010010011000100001011110010000100011110011111001010101211122122221221112212111211211222111121122221212211221122111221221112221111111111111111111111111", "positions_angstrom": [[7.663, 2.626, 9.9], [5.072, 6.774, 6.639], [5.905, 5.665, 9.858], [7.952, 4.406, 11.813], [0.772, 8.274, 12.153], [7.881, 7.636, 6.302], [1.552, 8.604, 6.644], [5.891, 8.072, 11.018], [4.288, 5.437, 9.874], [4.148, 9.952, 6.477], [8.27, 0.232, 11.938], [2.038, 6.004, 12.568], [2.979, 3.093, 6.546], [3.697, 6.769, 10.561], [3.766, 5.393, 8.369], [9.77, 1.144, 8.734], [4.413, 2.364, 6.778], [4.348, 7.896, 11.513], [8.202, 1.289, 9.138], [4.159, 4.66, 13.206], [1.189, 4.68, 8.128], [5.832, 3.13, 6.47], [1.866, 0.269, 12.227], [2.469, 7.542, 7.509], [9.342, 5.638, 5.581], [0.868, 6.715, 11.743], [3.541, 0.329, 11.951], [9.357, 4.074, 6.027], [6.7, 7.83, 8.493], [0.802, 9.751, 7.508], [1.026, 6.566, 10.121], [0.252, 5.694, 8.989], [4.373, 0.968, 5.929], [9.897, 6.681, 7.989], [2.63, 5.498, 6.046], [8.125, 6.797, 10.539], [3.447, 0.871, 8.931], [8.021, 1.792, 12.283], [0.647, 9.813, 10.046], [3.806, 4.125, 10.658], [9.987, 5.984, 12.179], [7.42, 2.819, 6.75], [1.883, 1.278, 8.748], [5.772, 2.993, 11.878], [0.444, 3.66, 5.94], [4.423, 2.023, 8.366], [1.805, 4.212, 6.671], [0.62, 0.262, 8.747], [7.646, 9.806, 13.085], [3.784, 10.035, 8.069], [9.432, 7.019, 6.448], [6.34, 7.835, 6.916], [3.451, 9.182, 11.42], [9.706, 4.8, 9.862], [6.661, 7.114, 9.95], [2.894, 6.351, 15.023], [8.34, 2.939, 5.341], [7.462, 1.465, 7.683], [4.351, 7.3, 13.063], [3.906, 0.843, 10.452], [4.243, 3.461, 12.092], [8.896, 5.481, 11.095], [3.356, 6.037, 13.521], [3.541, 6.37, 7.094], [8.438, 3.956, 7.426], [7.983, 0.099, 10.298], [2.795, 9.296, 5.772], [7.306, 2.97, 11.45], [5.598, 9.187, 6.352], [9.908, 10.532, 12.26], [0.24, 7.899, 5.905], [0.727, 9.777, 11.636], [7.687, 3.336, 22.546], [3.31, 10.102, 18.621], [2.676, 6.765, 20.43], [6.355, 8.447, 20.256], [7.686, 10.337, 22.546], [3.848, 1.582, 23.043], [0.439, 7.698, 17.817], [1.183, 6.831, 24.138], [7.73, 1.584, 24.503], [10.215, 6.833, 22.744], [10.214, 3.333, 22.746], [9.856, 1.544, 19.08], [2.478, 5.082, 24.514], [1.183, 3.331, 24.139], [3.266, 3.993, 18.679], [1.295, 5.415, 20.161], [6.361, 1.596, 20.829], [7.73, 5.084, 24.501], [6.437, 3.331, 24.133], [3.696, 5.078, 21.01], [9.1, 5.082, 23.031], [7.272, 3.256, 20.307], [5.103, 4.757, 18.307], [7.289, 10.411, 20.422], [0.037, 1.582, 24.559], [1.271, 8.367, 20.46], [8.72, 10.201, 18.987], [5.291, 1.581, 24.564], [0.69, 2.946, 19.522], [3.757, 8.71, 20.838], [1.183, 10.331, 24.139], [0.036, 5.083, 24.56], [2.437, 6.835, 22.557], [8.461, 7.178, 18.643], [2.392, 3.519, 20.39], [0.748, 10.539, 19.277], [6.044, 1.314, 17.16], [10.213, 10.331, 22.748], [9.414, 2.023, 14.522], [3.12, 1.61, 20.822], [4.961, 10.332, 22.751], [6.437, 6.83, 24.132], [2.478, 1.585, 24.515], [5.29, 8.58, 24.564], [4.827, 8.774, 18.929], [9.1, 1.582, 23.031], [8.878, 1.544, 20.866], [2.435, 3.336, 22.556], [7.688, 6.835, 22.546], [7.542, 6.753, 20.526], [1.574, 5.45, 17.118], [2.478, 8.584, 24.513], [3.85, 8.581, 23.041], [0.355, 7.94, 15.085], [10.157, 8.749, 19.331], [5.29, 5.081, 24.564], [7.729, 8.583, 24.5], [2.188, 2.136, 17.195], [2.394, 10.255, 20.413], [2.614, 0.265, 16.655], [0.036, 8.58, 24.561], [4.961, 3.331, 22.751], [8.788, 5.135, 20.836], [6.437, 10.33, 24.133], [9.101, 8.581, 23.03], [4.396, 4.224, 16.441], [7.01, 2.797, 16.183], [8.925, 8.413, 20.928], [4.962, 6.831, 22.749], [3.848, 5.081, 23.042], [2.435, 10.338, 22.557], [6.358, 5.202, 19.963], [4.06, 6.834, 18.879], [4.478, 0.641, 16.129], [2.006, 3.659, 14.872], [5.774, 9.449, 14.576], [6.023, 10.518, 18.74], [8.853, 2.742, 16.142], [3.304, 2.206, 12.464], [5.906, 2.972, 18.637], [2.757, 8.712, 16.46], [1.08, 2.129, 13.615], [7.958, 7.888, 15.464], [10.113, 5.065, 18.639], [9.42, 9.942, 15.065], [5.781, 8.288, 17.17], [8.547, 3.11, 18.712], [7.206, 0.129, 16.02], [6.602, 5.614, 17.072], [1.588, 7.292, 16.215], [1.272, 0.362, 15.174], [9.646, 4.362, 16.421], [4.591, 0.101, 13.142], [9.686, 1.296, 17.062], [2.593, 3.894, 16.607], [7.319, 7.271, 17.047]]}, "run_times": ["melt and quench of 2 cells with the learned potential PET-MAD, 64 runs (168 atoms): 2,310 to 6,753 s each on 4 vCPUs (AMD EPYC, Intel Xeon).", "r²SCAN relaxation, 128 runs (168 atoms): 128 to 709 s each on 16 vCPUs (AMD EPYC, Intel Xeon).", "HSE06 single point, 4 runs (168 atoms): 451 to 754 s each on 16 vCPUs (AMD EPYC)."]}